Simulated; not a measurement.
{"formula": "SiP2", "space_group": "Pbam", "property": "point defect", "of": {"defect": "interstitial H"}, "method": {"name": "HSE06 supercell at one k-point, with the atoms held where r²SCAN+rVV10 left them after a search in PBEsol, and corrected for its size", "program": "VASP 6.6.1, with our DFT code for the band gap and the permittivities, and pydefect 0.10.1 for the correction", "known_error": "This sort of defect wasn't checked systematically, but donors' levels deeper than 0.1 eV were 0.3 eV from measured ones on average, and anion vacancies' 0.5 eV."}, "notes": ["Charges from +1 to −1 were calculated, in a supercell of 72 atoms whose images lie 9.9 Å apart. There, at one mean-value k-point, away from Γ, VASP relaxed 13 defect structures with PBEsol, and then, with r²SCAN+rVV10, the best at each charge that the defect held. A relaxation stops, often at its first step in the second functional, once it is predicted to gain under 4 meV more in the first or 8 meV in the second, and that gain is counted. One that runs out of steps may have up to 50 meV left. The size correction (after Kumagai and Oba) uses a static permittivity of 7.4 to 10.9 by axis.", "Only its likeliest places were calculated, so a lower one may have been missed. Only the nearest neighbours are listed, so longer bonds may be left out.", "The remaining notes are on the crystal's structure and ground state.", "The gap in r²SCAN+rVV10 is typically 20 to 30% too narrow, by our tests."], "structure": {"cell": {"a": 9.917, "b": 14.535, "c": 3.439}, "sites": [["Si", "4g", 0.093, 0.1505, 0], ["Si", "4h", 0.1895, 0.7661, 0.5], ["P", "4g", 0.1709, 0.2959, 0], ["P", "4g", 0.2277, 0.5529, 0], ["P", "4h", 0.0422, 0.8849, 0.5], ["P", "4h", 0.1109, 0.6145, 0.5]], "relaxed_in": "r²SCAN+rVV10", "starting_structure": "a calculated one from the Materials Project"}, "values": {"host_band_gap_eV": 1.88, "stable_charges": [1, -1], "transition_levels": [{"charges": "+1/-1", "above_valence_band_eV": 1.4, "below_conduction_band_eV": 0.47}]}, "ground_state": {"method": "r²SCAN+rVV10", "program": "our DFT code", "energy_above_hull_meV_per_atom": 23, "magnetic_order": "none"}, "notes_on_the_results": {"notes": ["VASP then ran HSE06 on three of the defect's structures and on the perfect cell, with the atoms held. Those are the states that were stable in r²SCAN or might become so, and the hybrid hasn't tested any other charge. The valence-band top is the perfect cell's highest level, moved by r²SCAN's step from its k-point to the true top, and the gap of 1.9 eV is HSE06's by our DFT code.", "As the Fermi level rises through the gap, the defect's charge goes from +1 to −1. (+1/−1) lies 1.40 eV above the valence-band top and 0.47 eV below the conduction-band bottom. It takes more than one electron at once (negative U), and there the charge 0 lies 0.16 eV higher.", "Counting from the valence-band top, the study from r²SCAN+rVV10's energies, in the same gap, has (+1/−1) at 1.39 eV.", "At a charge of +1, it has 1 P at 1.40 Å. At a charge of −1, it has 1 P at 1.46 Å.", "The remaining notes are on the crystal's structure and ground state.", "The crystal lies 23 meV per atom above another structure of this formula, a measured one (COD 8104412) in space group Pa-3, whose strongest bonds, judged by their lengths, form a three-dimensional network."]}, "run_times": {"this_property": ["Our DFT code, r²SCAN single point (24 atoms, 20 k-points): 10 s on 4 vCPUs (AMD EPYC).", "Our DFT code, r²SCAN single point (24 atoms, 84 k-points): 7 s on 16 vCPUs (AMD EPYC).", "Our DFT code, r²SCAN single point with band energies, 2 runs (24 atoms, 20 k-points): 8 s (bands at 24 k-points) and 10 s (bands at 43 k-points) on 16 vCPUs (AMD EPYC).", "Our DFT code, r²SCAN single point with band energies, 2 runs (24 atoms): 11 s (20 k-points, bands at 7 k-points) and 17 s (42 k-points, bands at 4 k-points) on 4 vCPUs.", "Our DFT code, HSE06 single point with band energies (24 atoms, 32 k-points, bands at 4 k-points): 3.3 min on 32 vCPUs (Intel Xeon).", "Our DFT code, r²SCAN DFPT Γ-point phonons, permittivity and Born charges with their ground state (24 atoms, 60 k-points, further k-points of its own for the field's response): 89 s on 16 vCPUs (AMD EPYC).", "pydefect, finite-size charge corrections, 15 runs: 2 to 3 s each on 4 vCPUs, summing to 38 s.", "Its runs, timed or not, include those on the perfect crystal, and the semilocal search for the defect's structures."]}}